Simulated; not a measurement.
{"formula": "RbPaN2", "space_group": "R-3m", "property": "spin–orbit splittings at the band edges", "method": {"name": "r²SCAN with spin–orbit coupling", "program": "dft", "known_error": "In our tests on 11 semiconductors with no atom heavier than tellurium, r²SCAN's split-off energies were typically 5% under the measured ones (in Carrier and Wei, arXiv:cond-mat/0403409), while its gaps are usually too narrow, and its spin splittings have had only one test against measurement (Sakano et al., arXiv:1205.3005)."}, "notes": ["The bands, and so the gap, were made self-consistent with spin–orbit coupling, with no atom moved.", "The crystal has an inversion, which with time reversal keeps every level twofold, so no band's spins are split.", "Coordinates of k are in the reciprocal axes of the conventional cell.", "The remaining notes are on the crystal's structure and ground state.", "Few compounds of Pa have been made, so a missing competing phase is likelier than usual.", "The gap in r²SCAN is typically 20 to 30% too narrow, by our tests.", "With spin–orbit coupling a gap in r²SCAN is usually too narrow, so it needn't be nearer the real one than the gap without."], "values": {"r²SCAN_gap_without_the_coupling_eV": 2.01, "r²SCAN_gap_with_the_coupling_eV": 1.69, "valence_top_at": "zone-boundary point k = (0, 0.5, 1)", "conduction_bottom_at": "zone-boundary point k = (0, 0, 1.5)", "valence_spin_splitting_meV": 0, "valence_spin_splitting_coefficient_α_eV_Å": 0, "conduction_spin_splitting_meV": 0, "conduction_spin_splitting_coefficient_α_eV_Å": 0}, "structure": {"cell": {"a": 3.608, "c": 20.133}, "sites": [["Rb", "3a", 0, 0, 0], ["Pa", "3b", 0, 0, 0.5], ["N", "6c", 0, 0, 0.2176]], "relaxed_in": "r²SCAN", "starting_structure": "a calculated one from the Alexandria database"}, "ground_state": {"method": "r²SCAN", "program": "dft", "energy_above_hull_meV_per_atom": 0, "magnetic_order": "none"}, "notes_on_the_results": {"notes": ["Without the coupling, neither edge is a threefold level that lies clear of the other bands, so no split-off energy is given."]}, "run_times": {"this_property": ["r²SCAN+SOC single point with band energies (4 atoms, 196 k-points, with a search for the band edges over many further k-points): 9 s on 4 vCPUs (AMD EPYC)."]}}